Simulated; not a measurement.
{"formula": "Zn3Al2Te6", "space_group": "R3", "property": "band gap", "method": {"name": "HSE06, without phonons or spin–orbit coupling, but for the values that name the coupling", "program": "dft", "known_error": "In our tests on 150 semiconductors to which it gave 1 to 4 eV, HSE06 missed the measured gap by 0.3 eV on average, and was up to about 1 eV too narrow in ionic ones."}, "notes": ["The change that spin–orbit coupling makes to the gap is from HSE06 made self-consistent with it.", "In our tests on 16 gaps under 4 eV, HSE06 with the coupling was 0.2 eV narrower than measured on average, and it can be 1 eV narrower in an ionic crystal."], "values": {"band_gap_eV": 2.53, "gap_type": "direct", "valence_top_at": "Γ", "conduction_bottom_at": "Γ", "least_direct_gap_eV": 2.53, "band_gap_with_spin_orbit_eV": 2.26, "gap_type_with_spin_orbit": "indirect, but nearly direct", "least_direct_gap_with_spin_orbit_eV": 2.28}, "structure": {"cell": {"a": 7.369, "c": 20.896}, "sites": [["Zn", "9b", 0.0055, 0.3155, 0], ["Al", "3a", 0, 0, 0.1639], ["Al", "3a", 0, 0, 0.4994], ["Te", "3a", 0, 0, 0.2908], ["Te", "3a", 0, 0, 0.6264], ["Te", "3a", 0, 0, 0.9464], ["Te", "9b", 0.0126, 0.3449, 0.4595]], "relaxed_in": "r²SCAN+rVV10", "starting_structure": "a calculated one, made by putting other elements into a structure from the Materials Project or the Crystallography Open Database and relaxing it with the learned potential PET-OMat"}, "ground_state": {"method": "r²SCAN+rVV10", "program": "dft", "energy_above_hull_meV_per_atom": 19, "band_gap_eV": 2.16, "band_gap_with_spin_orbit_eV": 1.86, "magnetic_order": "none"}, "run_times": {"this_property": ["HSE06 single point with band energies, 2 runs (11 atoms): 35 s (16 k-points, bands at 3 k-points) and 39 s (3×3×3 k-mesh, bands at 6 k-points) on 16 vCPUs (AMD EPYC).", "HSE06+SOC single point with band energies (11 atoms, 16 k-points, bands at 3 k-points): 1.9 min on 32 vCPUs (AMD EPYC).", "Together these used 80 vCPU-minutes."]}}